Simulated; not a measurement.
{"formula": "V2Te3", "space_group": "C2/m", "property": "electric field gradients and quadrupole couplings", "method": {"name": "r²SCAN+rVV10", "program": "dft", "known_error": "In our tests on 74 crystals, none a known magnet or with a U, 83 quadrupole couplings lay typically 10% from the measured ones, but small ones can be far off, and in four salts with nearly degenerate d orbitals Fe's Mössbauer splittings were mostly 1.6 to 3 times too large."}, "notes": ["The gradients are for atoms at rest. Vzz is the tensor's principal value of largest size. A coupling is the size of eQVzz/h, for the isotope's tabulated quadrupole moment Q (Stone, IAEA, INDC(NDS)-0833, 2021). A site's number counts its element's sites in the structure's order.", "Spin–orbit coupling is left out, which can move the gradients at and beside Te. In our tests it moved some heavy elements' by next to nothing, and Bi's in Bi₂Se₃ by over half.", "The gradients are those of the magnetic state, whose order, uneven filling of the orbitals or slight distortion can give a site a gradient or an asymmetry that the structure's symmetry forbids. Where it makes a site's atoms differ, the largest is given. An NQR line leaves out the hyperfine field of that order, which would split it.", "The remaining notes are on the crystal's structure and ground state.", "Without a U, the gap in r²SCAN+rVV10 of a compound with moments on an open d shell can be several times too narrow.", "r²SCAN+rVV10 can choose the wrong magnetic order, or give one to a crystal that really has none."], "caution": "Some of these results are doubtful; see the notes after them.", "structure": {"cell": {"a": 14.426, "b": 3.519, "c": 12.244, "beta": 123.84}, "sites": [["V", "4i", 0.0769, 0, 0.1306], ["V", "4i", 0.2657, 0, 0.602], ["Te", "4i", 0.0756, 0, 0.3548], ["Te", "4i", 0.3029, 0, 0.2911], ["Te", "4i", 0.3973, 0, 0.0261]], "relaxed_in": "r²SCAN+rVV10", "starting_structure": "a calculated one from the Open Quantum Materials Database"}, "values": {"sites": {"V1": {"Vzz_1e21_V_per_m2": -5.4, "asymmetry": 0.77, "Vzz_axis": "at 14° to its shortest bond (to V)", "isotope": "51V", "quadrupole_coupling_size_MHz": 6.79, "highest_NQR_line_MHz": 1.36}, "V2": {"Vzz_1e21_V_per_m2": -3.35, "asymmetry": 0.74, "Vzz_axis": "at 41° to its shortest bond (to Te)", "isotope": "51V", "quadrupole_coupling_size_MHz": 4.21, "highest_NQR_line_MHz": 0.849}, "Te1": {"Vzz_1e21_V_per_m2": -13.2, "asymmetry": 0.06}, "Te2": {"Vzz_1e21_V_per_m2": -15.6, "asymmetry": 0.96}, "Te3": {"Vzz_1e21_V_per_m2": 16.8, "asymmetry": 0.56}}}, "ground_state": {"method": "r²SCAN+rVV10", "program": "dft", "energy_above_hull_meV_per_atom": 145, "magnetic_order": "antiferromagnetic"}, "notes_on_the_results": {"notes": ["By Löwdin's projections, V1's d orbitals hold 3.92 electrons, and dxy + dx²−y² − (dxz + dyz)/2 − dz² is −0.27, with z along the axis of Vzz; V2's d orbitals hold 3.93 electrons, and dxy + dx²−y² − (dxz + dyz)/2 − dz² is −0.10, with z along the axis of Vzz. These counts move charge from anions to cations, so they compare only between sites with like neighbours, and to about 0.03 electron. A positive imbalance makes Vzz more positive, but uneven p orbitals, which aren't counted, often outweigh it.", "Where the asymmetry is near 1, Vzz's sign and axis say little.", "The remaining notes are on the crystal's structure and ground state.", "Another structure of this formula, one built by analogy in space group P-1, lies 140 meV per atom below the crystal."]}, "run_times": {"this_property": ["r²SCAN+rVV10 single point with electric field gradients (10 atoms, 288 k-points, spin-polarised): 70 s on 16 vCPUs (AMD EPYC).", "r²SCAN+rVV10 single point (10 atoms, 288 k-points, spin-polarised): 1.7 min on 16 vCPUs (AMD EPYC).", "Together these used 46 vCPU-minutes."]}}